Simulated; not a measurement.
{"formula": "SrS3", "space_group": "P-42_1m", "property": "point defect", "of": {"defect": "N on S's site", "site": ["S", "4e", 0.1846, 0.6846, 0.4734]}, "method": {"name": "r²SCAN supercell at one k-point, searched from several starting structures in PBEsol, corrected for its size, and set against HSE06's band edges", "program": "VASP 6.6.1, with our DFT code for the band edges and the permittivity, and pydefect 0.10.1 for the correction", "known_error": "Twenty-four acceptors' levels were 0.26 eV from measured ones on average, and mostly too deep; formation energies were 0.5 eV off for Schottky and Frenkel pairs, nearly all in halides, and a like calculation of neutral oxygen vacancies was 0.8 eV off."}, "notes": ["Charges from +1 to −1 were calculated, in a supercell of 48 atoms whose images lie 9.5 Å apart. There, at one mean-value k-point, away from Γ, VASP relaxed twelve defect structures with PBEsol, and then, with r²SCAN, the best at each charge that the defect held. A relaxation stops, often at its first step in the second functional, once it is predicted to gain under 4 meV more in the first or 8 meV in the second, and that gain is counted. One that runs out of steps may have up to 50 meV left. The size correction (after Kumagai and Oba) uses a static permittivity of 11.3 to 14.2 by axis. Of two sites it is on the one that is lowest at a charge of −1, by 0.11 eV in PBEsol. Its other charges were started only there, and on another site its levels may differ.", "N₂ is taken as no richer than at 1000 K and 1 bar, and all else is at 0 K.", "The remaining notes are on the crystal's structure and ground state.", "The gap in r²SCAN is typically 20 to 30% too narrow, by our tests."], "caution": "Some of these results are doubtful; see the notes after them.", "structure": {"cell": {"a": 6.752, "c": 3.961}, "sites": [["Sr", "2a", 0, 0, 0], ["S", "2c", 0, 0.5, 0.1936], ["S", "4e", 0.1846, 0.6846, 0.4734]], "relaxed_in": "r²SCAN", "starting_structure": "a calculated one from the Materials Cloud three-dimensional crystals database, as copied in the data set Massive Atomic Diversity"}, "values": {"host_band_gap_eV": 2.59, "stable_charges": [1, 0, -1], "transition_levels": [{"charges": "+1/0", "above_valence_band_eV": 0.7, "below_conduction_band_eV": 1.89}, {"charges": "0/-1", "above_valence_band_eV": 1.63, "below_conduction_band_eV": 0.96}], "formation_energy_with_fermi_level_at_valence_band_top_eV": {"+1": 2.35, "0": 3.05, "-1": 4.68}, "formation_energy_with_fermi_level_in_mid_gap_eV": 3.05, "growth_for_these_energies": {"favours_the_defect": "most", "chemical_potentials_from_elements_at_0_K_eV": {"N": -1.03, "S": 0.0}, "in_equilibrium_with": ["the phases into which the crystal would decompose, in its place", "N₂ gas at 1000 K and 1 bar", "elemental S"]}, "unpaired_electrons": {"+1": 0, "0": 1, "-1": 0}}, "ground_state": {"method": "r²SCAN", "program": "our DFT code", "energy_above_hull_meV_per_atom": 40, "magnetic_order": "none"}, "notes_on_the_results": {"notes": ["Aligned by the mean electrostatic potential, HSE06's valence-band top lies 0.45 eV below r²SCAN's, and its conduction-band bottom 0.25 eV above r²SCAN's, whose gap is 1.89 eV with the supercell's settings. Unless it is said below, a deep level stays put while those edges move, so its depth changes by that edge's shift.", "At a charge of −1, it has 1 S at 1.52 Å, where S had 1 S at 2.08 Å, and lies 0.6 Å off the site, and one S atom has moved 0.8 Å towards the defect's site. At a charge of 0, with one unpaired electron and 87% of the atoms' spin on one N and one S, it has 1 S at 1.55 Å, where S had 1 S at 2.08 Å, and lies 0.7 Å off the site. At a charge of +1, it has 1 S at 1.52 Å, where S had 1 S at 2.08 Å, and lies 1.0 Å off the site.", "These energies put the crystal 40 meV per atom above its competing phases of other formulas, so it is taken as level with them, which narrows the chemical potentials' range or fixes them.", "At a charge of −1 the defect can capture a hole from the valence-band top, which frees 1.63 eV. Its luminescence isn't settled, since with the atoms held the charge of 0 didn't stay on the defect, so these numbers are only for information. The atoms then move, by 5.5 amu^½ Å in mass-weighted distance, and give 0.92 eV to phonons, so the emission peaks at 0.71 eV. Of that relaxation, 0.15 eV is the correction for the cell's size, mostly for the ions' polarisation beyond it. The motion and its forces are only those within the cell. By the forces that set off that motion, the phonons' mean energy is 19 meV, and so the Huang–Rhys factor is 48. That makes the band 0.31 eV wide at half its height in the cold, and 0.52 eV at 300 K. The two states' parabolas cross 0.14 eV up, which is the classical barrier to capture without light. Any error in HSE06's gap passes into these energies.", "Only the nearest neighbours are listed, so longer bonds may be left out. HSE06 often makes so wide a gap too narrow, by a few tenths of an eV or, in the widest, by over 2 eV, so levels may lie further from one edge or both than is given, and one just inside the true gap may be missed. The edges' error also passes into the formation energies of charged states, and of those with a shallow or localised carrier.", "The remaining notes are on the crystal's structure and ground state.", "Another structure of this formula, one from the Materials Project in space group Aea2, lies 7 meV per atom below the crystal."]}, "run_times": {"this_property": ["Our DFT code, r²SCAN single point (8 atoms, 48 k-points): 5 s on 4 vCPUs (AMD EPYC).", "Our DFT code, HSE06 single point with band energies (8 atoms, 54 k-points, bands at 3 k-points): 29 s on 16 vCPUs (AMD EPYC).", "Our DFT code, r²SCAN single point with band energies (8 atoms, 108 k-points, bands at 4 k-points): 8 s on 4 vCPUs (AMD EPYC).", "Our DFT code, r²SCAN DFPT Γ-point phonons, permittivity and Born charges with their ground state (8 atoms, 80 k-points, further k-points of its own for the field's response): 18 s on 16 vCPUs (AMD EPYC).", "pydefect, finite-size charge corrections, 11 runs: 2 s each on 4 vCPUs, summing to 22 s.", "Its runs, timed or not, include those on the perfect crystal, and any on an element, but not those behind its hull of competing phases."]}}